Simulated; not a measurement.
{"formula": "CaCe2Te4", "space_group": "I-42d", "property": "magnetic ground state among collinear orders", "method": {"name": "r²SCAN+rVV10", "program": "dft", "known_error": "On compounds of Ce, Yb and the actinides in our tests, it told rightly whether a magnet has a net moment or is an antiferromagnet in 29 of 41, and gave moments to 30 of 43 that have no magnetic order. Its competing phases and elements may have used any of our builds. Put on one zero, their energies agreed within 0.13 meV per atom in nine of ten, but about one magnetic run in fifty ended in another state."}, "notes": ["The moments are spins alone, and a site's is that within a sphere whose radius is about 0.4 of its atom's shortest bond.", "The values with spin–orbit coupling rest on a further run, with no atom moved and the spins started along c. All the others leave it out. A small change in Ce's spin doesn't show that the coupling matters little.", "r²SCAN leaves the 4f electron of trivalent Ce at the Fermi level, which can make an insulator a metal. A partly filled 4f shell has several states in r²SCAN, and a calculation can end in one that is up to 0.1 eV per atom above the lowest.", "The moment on Ce is the spin alone, without the orbital moment, which opposes the spin and is usually larger."], "caution": "Some of these results are doubtful; see the notes after them.", "structure": {"cell": {"a": 9.537, "c": 9.664}, "sites": [["Ca", "4a", 0, 0, 0], ["Ce", "8d", 0.3774, 0.25, 0.125], ["Te", "16e", 0.0738, 0.1795, 0.3032]], "relaxed_in": "r²SCAN+rVV10", "starting_structure": "a calculated one from the Materials Project"}, "values": {"magnetic_order": "antiferromagnetic", "kind_of_order_is_decided_in_this_method": false, "net_moment_μB_per_formula_unit": 0.0, "site_moments_μB": {"Ce": [1.04, -1.04]}, "with_spin_orbit": {"sizes_of_spin_moments_μB": {"Ce": 1.03}}, "without_it_on_the_same_k_points": {"sizes_of_spin_moments_μB": {"Ce": 1.04}}, "list_of_orders": [{"order": "spins opposed in 1/4 of the Ce–Ce pairs at 4.47 Å, half at 5.31 Å, half at 5.41 Å and 3/4 at 6.57 Å", "energy_meV_per_magnetic_atom": -27}, {"order": "the ground state's order (spins opposed in half of the Ce–Ce pairs at 4.47 Å, all at 5.31 Å, all at 5.41 Å and half at 6.57 Å)", "energy_meV_per_magnetic_atom": -27}, {"order": "spins opposed in half of the Ce–Ce pairs at 4.47 Å, none at 5.31 Å, all at 5.41 Å and half at 6.57 Å", "energy_meV_per_magnetic_atom": -27}, {"order": "spins opposed in half of the Ce–Ce pairs at 4.47 Å, half at 5.31 Å, half at 5.41 Å and half at 6.57 Å", "energy_meV_per_magnetic_atom": -9.7}, {"order": "parallel spins", "energy_meV_per_magnetic_atom": 0}, {"order": "spins opposed in all of the Ce–Ce pairs at 4.47 Å, none at 5.31 Å, none at 5.41 Å and all at 6.57 Å", "energy_meV_per_magnetic_atom": 7.4}]}, "ground_state": {"method": "r²SCAN+rVV10", "program": "dft", "energy_above_hull_meV_per_atom": 21}, "notes_on_the_results": {"notes": ["By their coarse meshes of k-points, the list's energies can be several meV off.", "Learned potentials relaxed some other structures of this formula and put them higher, and DFT didn't calculate them, so one may still be lower.", "The magnetic order is undecided, since the states that were compared may fill their orbitals differently. The values are for the one that ends lowest. Spins are opposed in half of the Ce–Ce pairs at 4.47 Å and in all at 5.31 Å. The spins form alternating (110) layers, 1.7 Å apart. The pairs that Te bridges at over 140° are Ce–Te–Ce at 6.57 Å (162°), half opposed.", "This is the lowest state found from eight collinear starts. The list's distances and energies, per Ce, are from rougher runs with fewer k-points, on the structure relaxed from parallel spins. With the full k-points, and relaxed only where that promised a gain, this state lies 27 meV per Ce below parallel spins. Relaxing this order promised next to no gain, so its structure is the one to which the parallel start relaxed. The order that is lowest in the list has no final run to set against this one, so the pattern of the opposed spins is in doubt. The list leaves out further states, from +1.2 up.", "In our runs on such 4f spins, the parallel order and the best opposed one mostly lie within a few meV, so a difference this large probably comes from another filling of the 4f orbitals. So the order is in doubt.", "Beside the open 4f shell of trivalent Ce, the gap in r²SCAN+rVV10 usually opens at the 4f levels, and one of this size was typically a third of HSE06's in our tests."]}}